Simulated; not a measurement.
{"formula": "Sr2Pd", "space_group": "Pnma", "property": "surface energy and work function", "of": {"face": "(0 0 1)", "termination": "Sr, with Pd at 0.50 Å, Sr at 0.97 Å and Sr at 2.59 Å beneath it as cut"}, "method": {"name": "r²SCAN on a slab", "program": "dft", "known_error": "In our r²SCAN tests, work functions were 0.2 eV too low on average and up to 0.7 (37 faces of 16 crystals), and five elements' mean surface energies within 21% of measurement; compounds' are untested."}, "notes": ["The surface stress is rough: in our test on one face of a metal, it went from 0.8 to 1.9 N/m with the mesh and the thickness.", "The cut breaks 20.0 Sr–Sr (3.70 to 4.09 Å) and 15.0 Sr–Pd (3.11 to 3.47 Å) bonds per nm², for the two new faces together.", "The slab is bare and stoichiometric. A learned potential (PET-OMat) chose its cut and starting positions, from which r²SCAN relaxed it. A reconstruction may have been missed, and no other thickness was tried."], "caution": "Some of these results are doubtful; see the notes after them.", "structure": {"cell": {"a": 8.36, "b": 4.778, "c": 9.829}, "sites": [["Sr", "4c", 0.0189, 0.25, 0.1675], ["Sr", "4c", 0.1489, 0.25, 0.5685], ["Pd", "4c", 0.2611, 0.25, 0.8804]], "relaxed_in": "r²SCAN", "starting_structure": "a calculated one from the Materials Project", "slab": {"atoms": 24, "thickness_A": 19.7, "surface_cell": {"a": 4.78, "b": 8.36, "gamma": 90.0}}}, "values": {"surface_energy_J_per_m2": 0.38, "work_function_eV": 2.48, "tensile_surface_stress_averaged_over_directions_N_per_m": 0.5, "outer_atoms_move_out_from_slab_middle_A": {"Sr": -0.38}}, "ground_state": {"method": "r²SCAN", "program": "dft", "energy_above_hull_meV_per_atom": 51, "magnetic_order": "none"}, "notes_on_the_results": {"notes": ["Relaxing moves Sr atoms by up to 2.6 Å, so the values are of a face that has rearranged, and may no longer end as it was cut.", "The atoms of so soft a crystal can stay where the learned potential left them, with forces under the limit, so the outer atoms' moves are unsure.", "Another cut of this face gives 0.44 J/m².", "The remaining notes are on the crystal's structure and ground state.", "Another structure of this formula, one from Alexandria in space group C2/m, lies 39 meV per atom below the crystal."]}, "run_times": {"this_property": ["The learned potential PET-OMat, first guess at the structure, which DFT may not use (12 atoms): 11 s on 4 vCPUs (AMD EPYC).", "The learned potential PET-OMat, screening and relaxations of candidate slabs, 3 runs (at most 112 atoms): from 36 s (1 face) to 5.7 min (13 faces) on 16 vCPUs (AMD EPYC), summing to 7.2 min.", "r²SCAN relaxation in a fixed cell, 6 runs (24 atoms, cell with vacuum): from 39 s (32 k-points, 4 steps) to 64 s (40 k-points, 6 steps) on 16 vCPUs (AMD EPYC), summing to 5.1 min.", "r²SCAN single point, 9 runs: from 19 s (12 atoms, 588 k-points) to 59 s (24 atoms, 60 k-points, cell with vacuum) on 16 vCPUs (AMD EPYC), summing to 5.8 min.", "Together these used 4.8 vCPU-hours.", "These runs were for 6 cuts of its faces together."]}}